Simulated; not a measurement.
{"series": "Permittivity and gap: rutile TiO₂ with 2 Ga for Ti and 1 O vacancy in 8 formula units, in the lowest arrangement found, as a (001) film under biaxial strain", "what_changes": "the strain", "about": "These values are gathered from the members' own records, and the series may have further members that aren't given here. A pair of members is compared in the methods that have both. The methods disagree on it if two put it in opposite orders, each by more than any stated margin, and it's otherwise too close to tell if one is within that margin. Signs are counted likewise. A percentage is null where the mean size is within the margin. Agreement between methods doesn't show that they're right.", "quantities": [{"quantity": "1000 over the static permittivity normal to the film", "methods_and_checks": ["DFT in VASP at 0 K, in small ordered cells, from structures that the learned potential PET-MAD proposed. Each functional has its own relaxations. A ferroelectric cell's permittivity is that of one frozen domain. So a dopant or strain that makes it more polar can lower it here, and yet raise it at room temperature, by bringing the Curie point nearer. No such permittivity has a check against measurements. Of the checks against measurements that bear on such cells, r²SCAN+rVV10 passed 1 and missed 4, as the members' records say. It missed the check of changes with doping and alloying. A doped cell is one arrangement in one shape of cell, either of which can decide the sign of a change. Undoped rutile TiO₂ is much too soft here. Its permittivity in r²SCAN+rVV10 is about 270 along a and 440 along c, against a measured 90 and 167 at room temperature, and 115 and 251 at 4 K (Samara and Peercy). So it probably turns polar too readily with strain or dopants. In PBEsol even the stress-free crystal distorts, by its vibration at (½, ½, ¼), which the real one doesn't."], "agreement": {"margin": 0.4, "all methods": {"on_each_pair's_order": {"agree": 0, "disagree": 0, "too_close_to_tell": 3}}}}, {"quantity": "1000 over the mean static permittivity", "methods_and_checks": ["DFT in VASP at 0 K, in small ordered cells, from structures that the learned potential PET-MAD proposed. Each functional has its own relaxations. A ferroelectric cell's permittivity is that of one frozen domain. So a dopant or strain that makes it more polar can lower it here, and yet raise it at room temperature, by bringing the Curie point nearer. No such permittivity has a check against measurements. Of the checks against measurements that bear on such cells, r²SCAN+rVV10 passed 1 and missed 4, as the members' records say. It missed the check of changes with doping and alloying. A doped cell is one arrangement in one shape of cell, either of which can decide the sign of a change. Undoped rutile TiO₂ is much too soft here. Its permittivity in r²SCAN+rVV10 is about 270 along a and 440 along c, against a measured 90 and 167 at room temperature, and 115 and 251 at 4 K (Samara and Peercy). So it probably turns polar too readily with strain or dopants. In PBEsol even the stress-free crystal distorts, by its vibration at (½, ½, ¼), which the real one doesn't."]}, {"quantity": "the permittivity between fields of ±1 MV/cm normal to the film", "methods_and_checks": ["DFT in VASP at 0 K, in small ordered cells, from structures that the learned potential PET-MAD proposed. Each functional has its own relaxations. Of the checks against measurements that bear on such cells, r²SCAN+rVV10 passed none and missed 1, as the members' records say. A doped cell is one arrangement in one shape of cell, either of which can decide the sign of a change."], "agreement": {"margin": 1.6, "all methods": {"on_each_pair's_order": {"agree": 0, "disagree": 0, "too_close_to_tell": 3}}}}, {"quantity": "the gap, in eV", "methods_and_checks": ["DFT in VASP at 0 K, in small ordered cells, from structures that the learned potential PET-MAD proposed. Each functional has its own relaxations, but for the hybrids and any G₀W₀, which are on the r²SCAN+rVV10 structures. Of the checks against measurements that bear on such cells, HSE06 passed 1 and missed none, as the members' records say. A doped cell is one arrangement in one shape of cell, either of which can decide the sign of a change."], "agreement": {"margin": 0.02, "all methods": {"on_each_pair's_order": {"agree": 2, "disagree": 0, "too_close_to_tell": 1}}}}]}